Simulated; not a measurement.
{"formula": "Ba3SrMo4O16", "space_group": "P1", "property": "band gap under pressure", "method": {"name": "r²SCAN, from cells of slightly less and more volume with the shape and atoms relaxed, at 0 K", "program": "dft", "known_error": "In our tests of r²SCAN on nine mostly stiff crystals without moments, the gap's dE/d ln V was on average 1.0 eV from the measured one and its dE/dP 7 meV per GPa, though a soft crystal's error per GPa can be many times that."}, "notes": ["The remaining notes are on the crystal's structure and ground state.", "In a wide-gap oxide of Ti, V, Nb, Ta, Mo or W, the gap in r²SCAN is typically 0 to 15% below the measured edge of absorption, by our tests."], "caution": "Some of these results are doubtful; see the notes after them.", "structure": {"cell": {"a": 5.561, "b": 7.418, "c": 10.814, "alpha": 72.61, "beta": 75.07, "gamma": 68}, "sites": [["Ba", "1a", 0, 0, 0], ["Ba", "1a", 0.0032, 0.5022, 0.4957], ["Ba", "1a", 0.7504, 0.6244, 0.8725], ["Sr", "1a", 0.7507, 0.1268, 0.3742], ["Mo", "1a", 0.2505, 0.3705, 0.1279], ["Mo", "1a", 0.2509, 0.8815, 0.6182], ["Mo", "1a", 0.5009, 0.755, 0.2526], ["Mo", "1a", 0.5023, 0.2474, 0.743], ["O", "1a", 0.0366, 0.1095, 0.5401], ["O", "1a", 0.0513, 0.6073, 0.0522], ["O", "1a", 0.081, 0.1981, 0.1547], ["O", "1a", 0.1098, 0.6926, 0.6445], ["O", "1a", 0.1848, 0.8163, 0.3503], ["O", "1a", 0.19, 0.3037, 0.8444], ["O", "1a", 0.2941, 0.8854, 0.774], ["O", "1a", 0.3152, 0.3676, 0.2806], ["O", "1a", 0.461, 0.7572, 0.0948], ["O", "1a", 0.4605, 0.2431, 0.5867], ["O", "1a", 0.5539, 0.3141, 0.0201], ["O", "1a", 0.5649, 0.8333, 0.5175], ["O", "1a", 0.6545, 0.4285, 0.7215], ["O", "1a", 0.6596, 0.9318, 0.2333], ["O", "1a", 0.6961, 0.5156, 0.3288], ["O", "1a", 0.7055, 0.0152, 0.8218]], "relaxed_in": "r²SCAN", "starting_structure": "a calculated one from the Materials Project"}, "values": {"gap_slope_with_pressure_meV_per_GPa": -1.8, "gap_slope_with_log_volume_eV": 0.11, "least_direct_gap_slope_with_log_volume_eV": null, "hydrostatic_bulk_modulus_GPa": 65.0}, "ground_state": {"method": "r²SCAN", "program": "dft", "energy_above_hull_meV_per_atom": 5, "band_gap_eV": 4.41, "magnetic_order": "none"}, "notes_on_the_results": {"notes": ["With 2% less and more volume (steps of 0.02 in ln V), and the shape and atoms relaxed, the pressure changes by +1.36 and −1.23 GPa, which is a bulk modulus of 65.0 GPa. Each 1% of volume changes a by 0.28%, b by 0.40% and c by 0.33%, and the angles too.", "The r²SCAN gap changes by −2 meV when squeezed and by +3 meV when stretched, so dE/d ln V is 0.11 eV and dE/dP is −1.8 meV per GPa.", "The least direct gap is given no slope, since the cell folds the bands of a smaller one.", "A slope of under 1 eV in the volume is within the method's error, so even its sign is unsure."]}, "run_times": {"this_property": ["r²SCAN relaxation in a fixed cell, 9 runs (24 atoms, 105 k-points): from 45 s (3 steps) to 1.7 min (6 steps) on 16 vCPUs (AMD EPYC), summing to 11 min.", "r²SCAN single point with band energies, 3 runs (24 atoms, 24 k-points, bands at 61 k-points): 20 to 23 s each on 16 vCPUs (AMD EPYC), summing to 65 s.", "Together these used 3.2 vCPU-hours."]}}